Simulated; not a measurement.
{"formula": "Ba2Ge2Te5", "space_group": "Pna2_1", "property": "surface energy and band edges", "of": {"face": "(0 0 1)", "terminations": ["Te, with Ge at 0.94 Å, Te at 1.86 Å and Ba at 2.20 Å beneath it as cut", "Te, with Te at 0.20 Å and Ge at 0.48 Å beneath it as cut"]}, "method": {"name": "r²SCAN+rVV10 on a slab", "program": "dft"}, "notes": ["The cut breaks 9.7 Ba–Te (3.52 to 3.68 Å) and 1.6 Ge–Ge (2.47 Å) bonds per nm², for the two new faces together.", "The slab's two sides differ, so its energy and stress are their means, and any pair of numbers is in the order of the terminations.", "The slab is bare and stoichiometric. A learned potential (PET-OMat) chose its cut.", "The values leave out spin–orbit coupling.", "The remaining notes are on the crystal's structure and ground state.", "Without spin–orbit coupling, a narrow gap in r²SCAN+rVV10 of a compound of Sb, Te, Hg or Tl can be too wide as well as too narrow."], "caution": "Some of these results are doubtful; see the notes after them.", "structure": {"cell": {"a": 13.426, "b": 9.211, "c": 9.993}, "sites": [["Ba", "4a", 0.1658, 0.1044, 0], ["Ba", "4a", 0.181, 0.0613, 0.4829], ["Ge", "4a", 0.0223, 0.3213, 0.6901], ["Ge", "4a", 0.0634, 0.5246, 0.3563], ["Te", "4a", 0.0044, 0.9545, 0.2382], ["Te", "4a", 0.0551, 0.6774, 0.9483], ["Te", "4a", 0.0811, 0.7013, 0.5549], ["Te", "4a", 0.2116, 0.3766, 0.2624], ["Te", "4a", 0.2151, 0.3441, 0.7178]], "relaxed_in": "r²SCAN+rVV10", "starting_structure": "a calculated one from the Materials Project", "slab": {"atoms": 108, "thickness_A": 30.0, "surface_cell": {"a": 9.21, "b": 13.43, "gamma": 90.0}}}, "values": {"mean_surface_energy_J_per_m2": null, "ionisation_energy_eV": null, "electron_affinity_eV": null}, "ground_state": {"method": "r²SCAN+rVV10", "program": "dft", "energy_above_hull_meV_per_atom": 0, "magnetic_order": "none"}, "notes_on_the_results": {"notes": ["As cut, the slab has an electric field inside, from a polar cut or from charge that passes between its sides, and it wasn't relaxed. Another termination of this face needn't have one. Such a field tilts a slab's levels, and makes its energy depend on its thickness. So its figures are unreliable, and none is given as a value."], "on_the_method": {"known_error": "None applies, since it gives no value."}}, "run_times": {"this_property": ["The learned potential PET-OMat, first guess at the structure, which DFT may not use (36 atoms): 12 s on 4 vCPUs (AMD EPYC).", "The learned potential PET-OMat, screening and relaxations of candidate slabs, 5 runs: from 60 s (at most 128 atoms, 1 face) to 5.3 min (at most 128 atoms, 13 faces) on 16 vCPUs, summing to 11 min.", "r²SCAN+rVV10 relaxation in a fixed cell, 11 runs (cell with vacuum): from 47 s (36 atoms, 4 k-points, 7 steps) to 16 min (108 atoms, 12 k-points, 9 steps) on 16 vCPUs, summing to 41 min.", "r²SCAN+rVV10 single point, 23 runs: from 15 s (36 atoms, 4 k-points, cell with vacuum) to 6.6 min (108 atoms, 30 k-points, cell with vacuum) on 16 vCPUs, summing to 39 min.", "r²SCAN+rVV10 single point, 2 runs (108 atoms, 30 k-points, cell with vacuum): 7.0 to 8.8 min each on 32 vCPUs (AMD EPYC).", "r²SCAN+rVV10 single point with band energies, 6 runs: from 12 s (36 atoms, 8 k-points, bands at 1 k-point) to 12 min (108 atoms, 6 k-points, bands at 12 k-points, cell with vacuum) on 16 vCPUs, summing to 30 min.", "HSE06 single point with band energies (36 atoms, 4 k-points, bands at 3 k-points): 50 s on 32 vCPUs (AMD EPYC).", "HSE06 single point, 5 runs (cell with vacuum): from 1.7 min (36 atoms, 4 k-points) to 17 min (72 atoms, 6 k-points) on 16 vCPUs, summing to 33 min.", "Together these used 50 vCPU-hours.", "These runs were for 6 cuts of its faces together."]}}